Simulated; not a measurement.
{"formula": "HfPtCu4", "space_group": "F-43m", "property": "relaxed structure and formation energy", "method": {"name": "r²SCAN", "program": "dft", "known_error": "On alloys and other crystals with few anions or none in our tests, it missed measured formation enthalpies by 0.05 eV per atom and volumes by 1.5% on average. Its competing phases and elements may have used any of our builds. Put on one zero, their energies agreed within 0.13 meV per atom in nine of ten, but about one magnetic run in fifty ended in another state."}, "notes": ["A learned potential took the relaxation's first steps, and DFT finished it. No distortion of lower symmetry was looked for, except any that an order of spins or orbitals brings, so the crystal may be unstable against one.", "The values with spin–orbit coupling rest on a further run, with no atom moved. All the others leave it out.", "The hull is built from a list of measured and predicted phases of these elements, in the same method. Most of those were relaxed by a learned potential and then loosely by DFT, which in a few left the potential's cell as it was.", "In our tests the cohesive energies of 22 transition metals missed by 0.4 eV per atom on average, and a compound carries its elements' errors in proportion.", "The states at the Fermi level are averaged over about 0.1 eV.", "The formation energy is relative to hcp Hf, fcc Pt and fcc Cu.", "Our list of phases has no other structure of this formula, so none was compared."], "values": {"formation_energy_eV_per_atom": -0.426, "energy_above_hull_meV_per_atom": 0, "cohesive_energy_eV_per_atom": 5.03, "band_gap_eV": 0.0, "states_at_fermi_level_per_eV_per_atom": 0.31, "unenhanced_sommerfeld_coefficient_mJ_per_K2_per_mol_of_atoms": 0.73, "density_g_per_cm3": 13.12, "volume_Å3_per_atom": 13.24, "magnetic_order": "none", "formation_energy_with_spin_orbit_eV_per_atom": -0.423, "band_gap_with_spin_orbit_eV": 0.0, "states_at_fermi_level_with_spin_orbit_per_eV_per_atom": 0.28, "dimensions_of_bonding": 3, "is_polar": false, "nearest_neighbours_Å": {"Cu–Cu": 2.4, "Hf–Cu": 2.83, "Pt–Cu": 2.83}, "neighbours": {"Hf": "12 Cu at 2.83 Å and 4 Pt at 2.95 Å", "Pt": "12 Cu at 2.83 Å and 4 Hf at 2.95 Å", "Cu": "6 Cu (3 at 2.40 and 3 at 2.42 Å), 3 Pt at 2.83 Å and 3 Hf at 2.83 Å [icosahedron]"}, "lowest_mixture_of_other_formulas": [{"formula": "HfPtCu", "space_group": "Cmcm", "share_of_atoms": 0.5, "formation_energy_eV_per_atom": -0.825, "structure_is_by_analogy": true}, {"formula": "Cu", "share_of_atoms": 0.5}], "energy_above_that_mixture_meV_per_atom": -13}, "structure": {"cell": {"a": 6.824}, "sites": [["Hf", "4a", 0, 0, 0], ["Pt", "4c", 0.25, 0.25, 0.25], ["Cu", "16e", 0.6245, 0.6245, 0.6245]], "relaxed_in": "r²SCAN", "before_relaxation": {"source": "a calculated one from the Alexandria database", "space_group": "F-43m", "cell": {"a": 6.89}, "sites": [["Hf", "4a", 0, 0, 0], ["Pt", "4c", 0.25, 0.25, 0.25], ["Cu", "16e", 0.6246, 0.6246, 0.6246]]}}, "notes_on_the_results": {"notes": ["The relaxed crystal is itself among the listed phases, one from Alexandria.", "No lower state came from starting with parallel or opposed spins."]}, "run_times": {"relaxation_and_ground_state": ["The learned potential PET-MAD, first guess at the structure, which DFT may not use (6 atoms): 15 s on 4 vCPUs (AMD EPYC).", "r²SCAN single point, 9 runs: from 6 s (6 atoms, 432 k-points, light settings) to 35 s (12 atoms, 256 k-points, spin-polarised, light settings) on 4 vCPUs (AMD EPYC), summing to 2.0 min.", "r²SCAN relaxation (6 atoms, 8×8×8 k-mesh, 5 steps): 14 s on 4 vCPUs (AMD EPYC).", "r²SCAN single point with band energies (6 atoms, 8×8×8 k-mesh, bands at 108 k-points): 17 s on 4 vCPUs (AMD EPYC).", "r²SCAN single point with density of states (6 atoms, 6×6×6 k-mesh, 12×12×12 k-mesh for the density of states): 9 s on 4 vCPUs (AMD EPYC).", "r²SCAN+SOC single point with density of states (6 atoms, 6×6×6 k-mesh, 12×12×12 k-mesh for the density of states): 10 s on 16 vCPUs (AMD EPYC).", "Together these used 14 vCPU-minutes."]}}